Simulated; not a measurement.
{"formula": "KEu(SO4)2·H2O", "space_group": "P2_1/c", "property": "orbital make-up of the electronic states", "method": {"name": "r²SCAN, with Löwdin's projections of the states", "program": "our DFT code", "known_error": "In our tests on 61 crystals, our DFT code and VASP agreed within 0.05 eV on a centre and 1 point on a share nine times in ten, but another choice of orbitals often changes a share by 10 to 60% of itself, and typically moves a centre by 0.1 eV, or by 0.3 for an early metal's d and 0.7 for a metal's p."}, "notes": ["Our DFT code projects the states on free atoms' orbitals, made orthogonal by Löwdin's method, and our own script averages over energy, so counts and shares are approximate.", "A shell's centre is the mean energy of the middle 80% of its filled states, over all its element's atoms, and its marks are the means around their 10% and 90% points. Its count includes its share of the bonds, so a formally empty shell has one too.", "What a shell has below the lowest energy that is counted, as in the 2s bands of N, O and F, is left out, so its count can be short.", "Energies are from the valence-band top, and states are counted down to −12 eV, or −17 for K 3p. A shell may have gaps between its marks, so its centre is a mean and needn't be a level. Weight in a distant band can pull a mark far out, and the centre too.", "The shares of the highest filled and the lowest empty state are means over any states that are degenerate with them. Those within 0.3 eV can differ, since a flatter band nearby can outweigh that state.", "The rest of the states lies in shells that aren't named, such as most elements' outer s, or in no orbital, as between the atoms. Most metals' empty p shells aren't projected on, so their neighbours' counts and shares take in part of that weight.", "The d shell of Eu is wide enough to take in part of the neighbours' states, so its weight in the filled states can be too high.", "These states are calculated without spin–orbit coupling, which would split Eu 4f.", "The remaining notes are on the crystal's structure and ground state.", "r²SCAN puts Eu's filled 4f levels too high, which narrows the gap of a compound of divalent Eu or closes it, and its volume can be 5% too small. It also binds trivalent Eu too weakly, by about 0.6 eV for each Eu atom beyond its usual error, in our test against measurement.", "Beside the open 4f shell of trivalent Ce, Eu or Yb, the gap in r²SCAN usually opens at the 4f levels, and was 4 to 8 times too narrow in our tests on five oxides.", "r²SCAN can choose the wrong magnetic order, or give one to a crystal that really has none."], "caution": "The crystal's structure or ground state is in some doubt; see the notes after the results.", "values": {"filled_shells": {"K 3p": {"electrons_per_atom": 6.0, "centre_eV": -10.97, "lower_mark_eV": -11.0, "upper_mark_eV": -10.9}, "Eu 5d": {"electrons_per_atom": 1.1, "centre_eV": -4.21, "lower_mark_eV": -8.0, "upper_mark_eV": -1.1}, "Eu 4f": {"electrons_per_atom": 6.2, "centre_eV": -0.92, "lower_mark_eV": -1.6, "upper_mark_eV": -0.3}, "H 1s": {"electrons_per_atom": 0.3, "centre_eV": -6.85, "lower_mark_eV": -7.5, "upper_mark_eV": -4.4}, "S 3p": {"electrons_per_atom": 1.2, "centre_eV": -6.06, "lower_mark_eV": -6.5, "upper_mark_eV": -4.3}, "O 2p": {"electrons_per_atom": 4.9, "centre_eV": -2.89, "lower_mark_eV": -6.7, "upper_mark_eV": -0.4}}, "shares_within_0.3_eV_of_the_valence_band_top_percent": {"O 2p": 86, "Eu 4f": 13, "the rest": 1}, "shares_within_0.3_eV_of_the_conduction_band_bottom_percent": {"Eu 4f": 84, "O 2p": 14, "the rest": 1}, "shares_of_the_highest_filled_state_percent": {"O 2p": 80, "Eu 4f": 18, "the rest": 1}, "shares_of_the_lowest_empty_state_percent": {"Eu 4f": 88, "O 2p": 10, "Eu 5d": 1, "the rest": 1}, "other_spins_edge_below_the_valence_band_top_eV": 0.14, "other_spins_edge_above_the_conduction_band_bottom_eV": 3.95, "top_and_bottom_have_opposite_spins": false}, "structure": {"cell": {"a": 10.355, "b": 8.081, "c": 10.47, "beta": 119.33}, "sites": [["K", "4e", 0.2035, 0.1617, 0.185], ["Eu", "4e", 0.253, 0.6333, 0.0431], ["H", "4e", 0.3221, 0.5159, 0.4823], ["H", "4e", 0.4371, 0.5517, 0.6415], ["S", "4e", 0.0457, 0.6515, 0.1774], ["S", "4e", 0.5002, 0.7117, 0.9073], ["O", "4e", 0.0639, 0.7812, 0.0869], ["O", "4e", 0.0835, 0.715, 0.3232], ["O", "4e", 0.1101, 0.0939, 0.3937], ["O", "4e", 0.1449, 0.5134, 0.1868], ["O", "4e", 0.3348, 0.5761, 0.5681], ["O", "4e", 0.3753, 0.6152, 0.9024], ["O", "4e", 0.4099, 0.102, 0.6324], ["O", "4e", 0.4097, 0.2119, 0.9498], ["O", "4e", 0.4365, 0.6595, 0.2914]], "relaxed_in": "r²SCAN", "starting_structure": "a calculated one from the Materials Project"}, "ground_state": {"method": "r²SCAN", "program": "our DFT code", "energy_above_hull_meV_per_atom": 0, "magnetic_order": "ferromagnetic", "kind_of_order_is_decided_in_this_method": false}, "notes_on_the_results": {"notes": ["The highest energy at which K 3p holds most of the states is −10.93 eV, and the next band begins 1.65 eV above that.", "The remaining notes are on the crystal's structure and ground state.", "Its Eu has a moment of about 6 μB, which marks it as trivalent, or nearly so. The real trivalent ion has no moment in its ground state, since its orbital moment, which is left out here, cancels its spin. r²SCAN also puts its one empty majority-spin 4f level at or just above the Fermi level, which closes any real gap or makes it far too narrow.", "The magnetic order is undecided, since the lowest states are too close to rank with confidence."]}, "run_times": {"this_property": ["Our DFT code, r²SCAN single point with density of states (60 atoms, 4×4×4 k-mesh, 252-point k-mesh for the density of states, spin-polarised): 10 min on 16 vCPUs (AMD EPYC)."]}}